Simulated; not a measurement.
{"material": "amorphous Al₆₈Mg₃₂ oxide", "family": "silicate glasses and oxynitrides", "design": {"base": "Al", "second": "Mg", "second_percent": 32, "third": null, "third_percent": 0, "fourth": null, "fourth_percent": 0, "nitrogen": 0}, "nominal_atomic_percent": {"Al": 29.06, "Mg": 13.68, "O": 57.26}, "method": "One cell of this glass, which learned potentials quenched from the melt and DFT then relaxed. One cell's values scatter about the glass's. Springs kept the hot anions from pairing. So fast a quench leaves more disorder than a real glass has, and the composition may really crystallise or unmix. VASP then calculated the cells in r²SCAN+rVV10 at one k-point, without spin. A learned potential proposes how the ions follow a strain or a field, and directions in which it slides are pinned. That can leave one cell's modulus a fifth too high. The moduli are Voigt's averages, an upper bound. Neighbours are counted within 1.32 times the cation's usual distance to its three nearest anions, and their means are over the cations. The mean bond length averages each kind of bond's median. The formation energy is from the elements' crystals and molecules, with no correction. The electrons' responses are plain r²SCAN's. The spectrum is of independent electrons on a finer mesh, with the empty bands raised by HSE06's shift. Tauc's line is fitted where α is 30,000 to 200,000 per cm, and no gap is given where it ends well below the cells' lowest transitions. The index is at 633 nm, from ε∞ in a finite field, with that spectrum's dispersion.", "check_against_measurements": {"summary": "Against measurements on dense films and bulk glasses of oxides and oxynitrides, this method's mean error, and its root-mean-square error in a change, were: density 1% low and 5% (45 cases); Young's modulus 18% low and 21% (29 cases); index 1% high and 3% (34 cases); dielectric constant κ 3% low and 37% (76 cases); Tauc gap 13% low and 23% (31 cases, and 1 with no value). Over amorphous materials of all sorts, they were 1% high and 2% for 50 bond lengths, and 1% high and 13% for 53 coordination numbers. No formation energy or thermal conductivity was compared.", "properties": {"density": {"bar": "met", "least_change_taken_as_resolved": "12%"}, "Young's modulus": {"bar": "missed, with an error in a change of 21% (23% among films), against a bar of 11% and 64% for predicting no change", "least_change_taken_as_resolved": "26%"}, "refractive index": {"bar": "missed, with an error in a change of 4.1% among films, against a bar of 3.5% and 19% for predicting no change", "least_change_taken_as_resolved": "7%"}, "dielectric constant κ": {"bar": "missed, with an error in a change of 37% (45% among films), against a bar of 15% and 90% for predicting no change", "least_change_taken_as_resolved": "45%"}, "Tauc gap": {"bar": "missed, with an error in a change of 23%, against a bar of 9% and 39% for predicting no change", "least_change_taken_as_resolved": "26%"}, "mean bond length": {"bar": "missed, with an error in a change of 2.7% among films, against a bar of 2% and 22% for predicting no change", "least_change_taken_as_resolved": "4%"}, "mean coordination number": {"bar": "missed, with an error in a change of 13% (15% among films), against a bar of 10% and 69% for predicting no change", "least_change_taken_as_resolved": "17%"}}}, "atoms_in_the_cell": {"Al": 30, "Mg": 14, "O": 59}, "density_g_per_cm3": 3.087, "youngs_modulus_gpa": 150.586, "mean_coordination": 4.636, "mean_bond_length_angstrom": 1.874, "formation_energy_ev_per_atom": -3.13, "static_dielectric_constant": 8.841, "refractive_index": 1.671, "tauc_gap_ev": 4.938, "bulk_modulus_gpa": 110.49, "shear_modulus_gpa": 59.153, "electronic_dielectric_constant": 2.747, "hse06_gap_between_levels_at_gamma_ev": 4.988, "failures": [], "structure_from_the_learned_potential": {"cubic_cell_side_angstrom": 10.404, "positions_angstrom": {"Al": [[4.203, 1.906, 8.509], [7.073, 8.791, 0.379], [1.327, 5.963, 5.048], [6.005, 6.532, 6.668], [4.663, 9.882, 2.991], [4.858, 2.505, 2.659], [5.698, 3.768, 5.068], [7.621, 6.141, 10.139], [10.325, 2.11, 0.879], [0.551, 5.802, 0.782], [6.469, 5.509, 2.671], [0.004, 9.24, 1.352], [0.542, 2.48, 6.661], [0.802, 5.591, 7.964], [9.613, 2.009, 3.708], [9.937, 7.644, 9.346], [5.54, 1.092, 5.715], [1.561, 3.577, 9.51], [6.871, 3.683, 7.621], [7.67, 9.967, 2.809], [10.361, 0.469, 9.136], [6.54, 8.911, 5.381], [2.1, 0.649, 2.567], [8.922, 7.537, 3.041], [0.879, 9.482, 7.147], [3.561, 5.167, 1.662], [7.616, 3.086, 1.98], [4.651, 6.776, 9.709], [9.932, 5.017, 3.506], [4.078, 7.146, 3.916]], "Mg": [[9.162, 7.485, 6.111], [3.124, 4.119, 6.871], [3.325, 7.419, 6.666], [2.492, 7.994, 1.263], [9.153, 3.942, 9.411], [1.26, 8.88, 4.358], [7.454, 9.345, 8.105], [8.253, 1.374, 6.633], [2.81, 3.498, 4.23], [2.64, 0.797, 6.015], [7.639, 1.478, 9.455], [5.817, 3.945, 10.277], [2.824, 9.526, 9.125], [5.196, 0.603, 0.509]], "O": [[3.778, 0.7, 9.644], [7.036, 4.98, 8.939], [9.979, 6.269, 4.848], [6.331, 3.828, 3.351], [8.37, 8.742, 1.638], [6.596, 2.527, 6.074], [8.839, 0.339, 8.261], [5.139, 7.507, 5.343], [8.163, 1.23, 2.99], [2.131, 6.106, 1.7], [9.817, 6.128, 2.199], [4.269, 1.246, 6.9], [1.992, 5.765, 6.696], [0.599, 9.211, 8.866], [9.024, 3.578, 3.112], [3.086, 3.276, 8.63], [5.821, 2.637, 8.792], [4.381, 5.213, 0.114], [3.781, 8.442, 2.788], [7.866, 8.922, 4.201], [5.999, 2.368, 1.276], [1.564, 5.468, 9.506], [6.797, 10.351, 6.483], [10.136, 6.918, 7.738], [0.92, 0.864, 7.343], [4.137, 4.619, 5.29], [8.211, 8.031, 9.484], [1.175, 4.558, 4.027], [3.501, 3.565, 2.358], [0.839, 1.899, 9.733], [7.566, 6.488, 3.496], [1.725, 9.82, 1.41], [4.756, 5.977, 2.786], [9.716, 2.052, 5.449], [7.278, 7.785, 6.695], [6.625, 10.18, 9.788], [4.761, 6.691, 7.91], [2.236, 0.15, 4.231], [3.533, 8.031, 10.046], [2.072, 2.744, 5.881], [10.403, 8.929, 5.832], [6.201, 7.226, 0.177], [5.38, 10.076, 4.552], [10.329, 8.681, 3.033], [4.737, 2.216, 4.414], [9.796, 0.285, 0.476], [6.109, 9.793, 1.92], [0.4, 3.833, 7.911], [9.387, 5.825, 9.999], [0.553, 3.871, 0.645], [2.47, 7.244, 4.697], [3.919, 0.913, 2.225], [8.591, 2.624, 0.485], [7.156, 4.873, 1.156], [0.449, 7.725, 0.454], [6.532, 4.918, 6.305], [0.6, 1.71, 2.56], [8.349, 2.835, 8.024], [2.613, 9.183, 7.083]]}}, "structure_relaxed_by_dft": {"cubic_cell_side_angstrom": 10.404, "positions_angstrom": {"Al": [[4.204, 1.905, 8.509], [7.068, 8.793, 0.376], [1.344, 5.953, 5.059], [6.014, 6.536, 6.669], [4.661, 9.882, 2.987], [4.854, 2.5, 2.655], [5.706, 3.764, 5.068], [7.617, 6.141, 10.147], [10.322, 2.114, 0.875], [0.552, 5.805, 0.783], [6.469, 5.514, 2.678], [0.0, 9.247, 1.345], [0.538, 2.476, 6.663], [0.805, 5.589, 7.961], [9.61, 2.014, 3.71], [9.929, 7.632, 9.35], [5.535, 1.088, 5.713], [1.558, 3.581, 9.516], [6.875, 3.682, 7.622], [7.666, 9.976, 2.807], [10.36, 0.467, 9.128], [6.543, 8.915, 5.378], [2.094, 0.648, 2.567], [8.915, 7.542, 3.015], [0.889, 9.47, 7.147], [3.555, 5.168, 1.661], [7.619, 3.096, 1.991], [4.646, 6.779, 9.71], [9.95, 5.018, 3.509], [4.081, 7.146, 3.913]], "Mg": [[9.167, 7.477, 6.11], [3.125, 4.105, 6.872], [3.332, 7.416, 6.665], [2.481, 7.998, 1.258], [9.138, 3.954, 9.41], [1.261, 8.87, 4.347], [7.452, 9.347, 8.108], [8.244, 1.379, 6.637], [2.817, 3.49, 4.229], [2.633, 0.794, 6.017], [7.653, 1.474, 9.46], [5.822, 3.948, 10.277], [2.826, 9.529, 9.125], [5.195, 0.605, 0.508]], "O": [[3.788, 0.693, 9.641], [7.043, 4.973, 8.945], [9.99, 6.243, 4.869], [6.341, 3.831, 3.351], [8.363, 8.746, 1.631], [6.593, 2.522, 6.079], [8.835, 0.335, 8.255], [5.148, 7.506, 5.341], [8.159, 1.243, 2.988], [2.13, 6.116, 1.702], [9.815, 6.128, 2.202], [4.26, 1.252, 6.898], [2.006, 5.759, 6.705], [0.596, 9.206, 8.865], [9.031, 3.585, 3.116], [3.082, 3.27, 8.635], [5.816, 2.643, 8.788], [4.38, 5.215, 0.113], [3.782, 8.439, 2.782], [7.866, 8.933, 4.196], [6.002, 2.367, 1.279], [1.552, 5.471, 9.512], [6.787, 10.348, 6.491], [10.133, 6.913, 7.741], [0.914, 0.854, 7.339], [4.143, 4.608, 5.299], [8.205, 8.034, 9.481], [1.196, 4.56, 4.021], [3.502, 3.564, 2.354], [0.828, 1.903, 9.724], [7.563, 6.505, 3.494], [1.722, 9.823, 1.408], [4.753, 5.97, 2.788], [9.71, 2.052, 5.451], [7.284, 7.792, 6.69], [6.624, 10.186, 9.788], [4.771, 6.703, 7.912], [2.231, 0.146, 4.23], [3.534, 8.04, 10.048], [2.068, 2.74, 5.88], [0.014, 8.911, 5.829], [6.195, 7.23, 0.175], [5.377, 10.076, 4.551], [10.329, 8.678, 3.024], [4.749, 2.213, 4.408], [9.79, 0.288, 0.471], [6.106, 9.798, 1.914], [0.404, 3.832, 7.905], [9.381, 5.83, 10.009], [0.56, 3.871, 0.656], [2.478, 7.244, 4.703], [3.91, 0.911, 2.224], [8.589, 2.635, 0.492], [7.148, 4.876, 1.161], [0.447, 7.728, 0.453], [6.539, 4.917, 6.308], [0.593, 1.707, 2.557], [8.351, 2.833, 8.029], [2.625, 9.182, 7.084]]}}, "run_times": ["melt and quench on the learned potential PET-MAD-S 1.6 (with VASP's single points, to correct its pressure), 6 runs (98 to 103 atoms): 5,500 to 5,881 s each on 4 vCPUs (AMD EPYC).", "r²SCAN+rVV10 relaxation in VASP, 6 runs (98 to 103 atoms): 167 to 296 s each on 16 vCPUs (AMD EPYC, Intel Xeon).", "r²SCAN response to a field in VASP, 4 runs (103 atoms): 617 to 902 s each on 16 vCPUs (AMD EPYC).", "r²SCAN+rVV10 force constants in VASP, 4 runs (103 atoms): 554 to 725 s each on 16 vCPUs (AMD EPYC).", "r²SCAN+rVV10 elastic constants in VASP, 6 runs (98 to 103 atoms): 511 to 956 s each on 16 vCPUs (AMD EPYC).", "HSE06 levels in VASP, 4 runs (103 atoms): 88 to 254 s each on 16 vCPUs (AMD EPYC, Intel Xeon).", "r²SCAN optical spectrum in VASP, 4 runs (103 atoms): 311 to 658 s each on 16 vCPUs (AMD EPYC)."]}